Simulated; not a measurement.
{"formula": "Mo9O26", "space_group": "P2/c", "property": "band gap", "method": {"name": "HSE06, without phonons or spin–orbit coupling", "program": "dft", "known_error": "We have no test on such magnets, and in our tests on 44 magnetic insulators of 3d metals HSE06 missed the measured gap by 0.7 eV on average."}, "notes": ["Those differ slightly, which adds to the error of any difference between the runs, and can by itself fail a check.", "The least direct gap is taken within one spin.", "An atomic sphere holds only a third to three quarters of a 4d or 5d ion's spin.", "Coordinates of k are in the reciprocal axes of the conventional cell.", "The remaining notes are on the crystal's structure and ground state.", "r²SCAN+U can choose the wrong magnetic order, or give one to a crystal that really has none."], "caution": "Some of these results are doubtful; see the notes after them.", "structure": {"cell": {"a": 14.616, "b": 4.058, "c": 16.973, "beta": 95.32}, "sites": [["Mo", "2e", 0, 0.0827, 0.25], ["Mo", "4g", 0.1108, 0.0818, 0.9555], ["Mo", "4g", 0.221, 0.0858, 0.6613], ["Mo", "4g", 0.3345, 0.0872, 0.3671], ["Mo", "4g", 0.4526, 0.0916, 0.5819], ["O", "2a", 0, 0, 0], ["O", "2e", 0, 0.5007, 0.25], ["O", "4g", 0.0598, -0.0028, 0.3539], ["O", "4g", 0.1149, 0.011, 0.7059], ["O", "4g", 0.1146, 0.5007, 0.9578], ["O", "4g", 0.1728, 0.0096, 0.561], ["O", "4g", 0.2282, 0.4945, 0.164], ["O", "4g", 0.234, 0.004, 0.4181], ["O", "4g", 0.2877, 0.0132, 0.2674], ["O", "4g", 0.3396, 0.4925, 0.8711], ["O", "4g", 0.347, 0.0106, 0.623], ["O", "4g", 0.4208, 0.0024, 0.4705], ["O", "4g", 0.4538, 0.4876, 0.0777], ["O", "4g", 0.4604, 0.0111, 0.8359]], "relaxed_in": "r²SCAN+U (U = 2.7 eV on Mo)", "starting_structure": "a calculated one from the Materials Project"}, "values": {"band_gap_eV": 0.41, "gap_type": "between opposite spins", "valence_top_at": "zone-boundary point k = (0, 0.5, 0)", "conduction_bottom_at": "zone-boundary point k = (0.5, 0, 0)", "least_direct_gap_eV": 0.53, "least_direct_gap_at": "zone-boundary point k = (0.5, 0, 0)", "sizes_of_the_largest_moments_within_atomic_spheres_μB": {"Mo": 0.15}}, "ground_state": {"method": "r²SCAN+U", "program": "dft", "energy_above_hull_meV_per_atom": 0, "band_gap_eV": 0.32, "magnetic_order": "ferrimagnetic", "kind_of_order_is_decided_in_this_method": false}, "notes_on_the_results": {"notes": ["The valence top is in the spin of the positive moments, and the conduction bottom in the other.", "HSE06's run for the gap ends with other moments than the ground state's: the net moment per formula unit goes from 0.00 to 1.00 μB.", "HSE06 can hold up moments and open a false gap in a compound of a 4d or 5d metal that is really a metal, as many ruthenates and molybdates are.", "The remaining notes are on the crystal's structure and ground state.", "The magnetic order is undecided, since the lowest states are too close to rank with confidence."]}, "run_times": {"this_property": ["HSE06 single point with band energies (70 atoms, 4 k-points, bands at 1 k-point, spin-polarised): 87 s on 32 vCPUs (AMD EPYC).", "PBEsol+U single point, 2 runs (70 atoms, 4 k-points, spin-polarised): 17 to 23 s each on 4 vCPUs (AMD EPYC 9R45).", "PBEsol+U search for the lowest filling of the orbitals (70 atoms, 4 k-points, spin-polarised, light settings): 4.3 min on 16 vCPUs (AMD EPYC).", "HSE06 single point with band energies (70 atoms, 4 k-points, bands at 1 k-point, spin-polarised): 8.2 min on 32 vCPUs (AMD EPYC).", "Together these used 6.4 vCPU-hours."]}}